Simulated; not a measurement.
{"formula": "Hf6FeRh5", "space_group": "Cmmm", "property": "orbital make-up of the electronic states", "method": {"name": "r²SCAN, with Löwdin's projections of the states", "program": "our DFT code", "known_error": "In our tests on 61 crystals, our DFT code and VASP agreed within 0.05 eV on a centre and 1 point on a share nine times in ten, but another choice of orbitals often changes a share by 10 to 60% of itself, and typically moves a centre by 0.1 eV, or by 0.3 for an early metal's d and 0.7 for a metal's p."}, "notes": ["Our DFT code projects the states on free atoms' orbitals, made orthogonal by Löwdin's method, and our own script averages over energy, so counts and shares are approximate.", "A shell's centre is the mean energy of the middle 80% of its filled states, over all its element's atoms, and its marks are the means around their 10% and 90% points. Its count includes its share of the bonds, so a formally empty shell has one too.", "Energies are from the Fermi level, and states are counted down to −12 eV, or −17 for Hf 5d. A shell may have gaps between its marks, so its centre is a mean and needn't be a level. Weight in a distant band can pull a mark far out, and the centre too.", "Densities of states are of both spins, and are converged to about 5%, except beside narrow peaks and in dips. Those at the Fermi level are averaged over about 0.1 eV, so beside a steep edge they take in its tail.", "The rest of the states lies in shells that aren't named, such as most elements' outer s, or in no orbital, as between the atoms. Most metals' empty p shells aren't projected on, so their neighbours' counts and shares take in part of that weight.", "These states are calculated without spin–orbit coupling, which would split Hf 5d.", "The remaining notes are on the crystal's structure and ground state.", "r²SCAN puts the magnetic metals Cr, Fe and Co too low in energy beside many of their compounds, so one that has been made can seem unstable, most of all where that element is among its competing phases.", "r²SCAN can give a metal moments that are too large, or that the real one lacks, and can choose the wrong order."], "caution": "The crystal's structure or ground state is in some doubt; see the notes after the results.", "structure": {"cell": {"a": 4.595, "b": 13.819, "c": 6.44}, "sites": [["Hf", "4k", 0, 0, 0.246], ["Hf", "8n", 0, 0.3359, 0.2486], ["Fe", "2b", 0.5, 0, 0], ["Rh", "2c", 0.5, 0, 0.5], ["Rh", "4i", 0, 0.1689, 0], ["Rh", "4j", 0, 0.1684, 0.5]], "relaxed_in": "r²SCAN", "starting_structure": "a calculated one from the Alexandria database"}, "values": {"filled_shells": {"Hf 5d": {"electrons_per_atom": 2.9, "centre_eV": -3.09, "lower_mark_eV": -5.0, "upper_mark_eV": -0.6}, "Fe 3d": {"electrons_per_atom": 6.9, "centre_eV": -1.89, "lower_mark_eV": -3.6, "upper_mark_eV": -0.8}, "Rh 4d": {"electrons_per_atom": 8.3, "centre_eV": -3.45, "lower_mark_eV": -4.9, "upper_mark_eV": -1.8}}, "states_at_the_fermi_level_per_eV_per_atom": 0.69, "mean_states_per_eV_per_atom_in_ranges_from_the_fermi_level": {"−1.5 to 0 eV": 0.6, "−0.3 to 0 eV": 0.66, "0 to 0.3 eV": 0.74, "0 to 1.5 eV": 1.0}, "shares_at_the_fermi_level_percent": {"Hf 5d": 43, "Rh 4d": 36, "Fe 3d": 4, "the rest": 17}, "states_at_the_fermi_level_per_eV_per_atom_of_its_element": {"Hf 5d": 0.6, "Fe 3d": 0.33, "Rh 4d": 0.6}}, "ground_state": {"method": "r²SCAN", "program": "our DFT code", "energy_above_hull_meV_per_atom": 52, "magnetic_order": "antiferromagnetic"}, "notes_on_the_results": {"notes": ["Within 1.5 eV of the Fermi level the density of states, per eV and atom and averaged over about 0.1 eV, is highest (1.24) at +1.35 eV. Within 1.5 eV of the Fermi level it is lowest (0.38) at the lower end of that range.", "The remaining notes are on the crystal's structure and ground state.", "Against the structure on which the magnetic orders were first compared, the lowest one's relaxation strains the crystal by up to 2.5%."]}, "run_times": {"this_property": ["Our DFT code, r²SCAN single point with density of states (24 atoms, 144 k-points, 700-point k-mesh for the density of states, spin-polarised): 7.6 min on 16 vCPUs (Intel Xeon)."]}}